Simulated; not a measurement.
{"formula": "HgUBr6", "space_group": "P-1", "property": "effective masses", "method": {"name": "r²SCAN+U without spin–orbit coupling or phonons, as the bare bands' conductivity masses, averaged over each edge's carriers at 300 K", "program": "The DFT code and BoltzTraP2 26.3.1"}, "notes": ["A carrier's mass is the harmonic mean over directions.", "The distance to the next band is the least at one k-point, among the states within 0.1 eV of the edge.", "The moments are held in their order, which a real crystal may have lost at 300 K. Another order, even of nearly the same energy, can halve or double a heavy mass.", "These masses can depend strongly on the U, and with the same U two codes differed by a quarter in one of our tests. Real carriers in such a crystal may hop as small polarons, which are left out.", "In reality an actinide's 5f bands are much changed by spin–orbit coupling and by correlation, which are left out, so the figures for any edge that is made of them are only a rough guide.", "The remaining notes are on the crystal's structure and ground state.", "The ground state's moments on uranium are the spins alone, without the orbital moments that spin–orbit coupling brings. The real moments on uranium, and their order, may be quite different, or they may vanish.", "An order of f orbitals can distort a crystal far more here than it really does.", "In our tests on UO₂, CeO₂ and CeF₃, the gap in r²SCAN+U was about 1 to 3 eV too narrow (against the measured gaps in Chen and Kaltsoyannis, J. Phys. Chem. C 126, 11426, 2022; Lukens et al., Chemical Science, 2023; and Itoh et al., Journal of Luminescence, 2009).", "With spin–orbit coupling a gap in r²SCAN+U is usually too narrow, so it needn't be nearer the real one than the gap without.", "r²SCAN+U can choose the wrong magnetic order, or give one to a crystal that really has none."], "caution": "Some of these results are doubtful; see the notes after them.", "structure": {"cell": {"a": 6.785, "b": 7.021, "c": 7.371, "alpha": 93.69, "beta": 112.77, "gamma": 118.13}, "sites": [["Hg", "1a", 0, 0, 0], ["U", "1g", 0, 0.5, 0.5], ["Br", "2i", 0.17, 0.9342, 0.76], ["Br", "2i", 0.1796, 0.7383, 0.2596], ["Br", "2i", 0.4697, 0.5754, 0.743]], "relaxed_in": "r²SCAN+U (U = 1 eV on uranium)", "starting_structure": "a calculated one from the Alexandria database"}, "values": {"electron_mass_mₑ": 24, "electron_masses_by_direction_mₑ": {"at 19° from b": 21, "at 13° from the normal to the bc plane": 25, "at 23° from the normal to the ab plane": 26}, "electron_density_of_states_mass_mₑ": 11, "effective_density_of_conduction_states_at_300_K_per_cm3": 9e+20, "distance_to_the_next_conduction_band_of_its_spin_eV": 0.03, "hole_mass_mₑ": 21, "hole_masses_by_direction_mₑ": {"at 9° from [101]": 13, "at 10° from [110]": 20, "at 7° from [1−1−1]": 49}, "hole_density_of_states_mass_mₑ": 15, "effective_density_of_valence_states_at_300_K_per_cm3": 1.4e+21, "distance_to_the_next_valence_band_of_its_spin_eV": 0.0}, "ground_state": {"method": "r²SCAN+U", "program": "dft", "energy_above_hull_meV_per_atom": 49, "magnetic_order": "antiferromagnetic", "kind_of_order_is_decided_in_this_method": false}, "notes_on_the_results": {"notes": ["The magnetic cell is twice as large as the crystal's primitive cell. That folds the bands, so the next band can be the same one, brought from another wavevector.", "The remaining notes are on the crystal's structure and ground state.", "The crystal's relaxation began in space group R-3 with 8 atoms in the primitive cell, and didn't keep that symmetry.", "The magnetic order is undecided, since the orders that were compared may have ended in different structures or states.", "Against the structure on which the magnetic orders were first compared, the lowest one's relaxation strains the crystal by up to 6.1% and shifts atoms by up to 0.17 Å."], "on_the_method": {"known_error": "We have no test on magnets or on bands as narrow as its electrons' and holes', whose masses depend strongly on the functional and the U, and whose real carriers often hop as small polarons."}}, "run_times": {"this_property": ["r²SCAN+U single point with band energies, 5 runs (16 atoms, 80 k-points, spin-polarised): from 75 s (bands at 7 k-points) to 9.3 min (bands at 291 k-points) on 16 vCPUs, summing to 19 min.", "BoltzTraP2, band interpolation and Boltzmann transport (16 atoms, 18 bands, 318 irreducible k-points): 7 s on 4 vCPUs (AMD EPYC).", "Together these used 5.0 vCPU-hours."]}}